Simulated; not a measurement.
{"formula": "Re2P", "space_group": "Pnma", "property": "the thermal expansion, the Grüneisen parameter, and the volume and bulk modulus when warm", "method": {"name": "quasi-harmonic phonons, starting from the crystal as relaxed in r²SCAN", "program": "The DFT code; the learned potential PET-OMAD; the learned potential PET-MAD; the learned potential PET-OMat", "settings": {"functional": "r2SCAN", "axes": false}, "run_in": "r²SCAN", "by_quantity": ["bulk modulus: r²SCAN, Reuss's bound at 300 K", "Grüneisen parameter: r²SCAN, quasi-harmonic to first order, at 300 K", "heat capacity: r²SCAN, quasi-harmonic to first order, at constant pressure, with the electrons' part, if any, at 300 K", "linear thermal expansion: r²SCAN, quasi-harmonic to first order, at 300 K; a mean over directions", "mean linear thermal expansion: r²SCAN, quasi-harmonic to first order; a mean over directions"], "in_general": "Phonons at a few wavevectors are calculated with the crystal pulled and pushed, after relaxing it in the chosen functional. Grüneisen's relation gives the expansion, at the volume of 0 K. Further anharmonicity and magnetic disorder are left out. For 50 simple crystals at 300 K, PBEsol and r²SCAN were typically 5–10% off measurement, and one time in ten a quarter off (Adachi, 2009; Corruccini and Gniewek, 1961; others). The DFT code gives the forces and stresses. Our own scripts take the compliance and the phonons by finite differences, and sum over the modes. Learned potentials, on structures that they relaxed, usually guide the choice of wavevectors and swelling.", "caveats": ["Learned potentials only chose its wavevectors and screened its stability.", "This first-order formula was chosen here over the full quasi-harmonic one because it matched measured expansions better, and this crystal may have been among those compared."]}, "structure": {"cell": {"a": 5.528, "b": 2.946, "c": 10.054}, "sites": [["Re", "4c", 0.1465, 0.25, 0.2131], ["Re", "4c", 0.1749, 0.25, 0.9354], ["P", "4c", 0.0987, 0.25, 0.602]], "relaxed_in": "r²SCAN", "starting_structure": "a measured one from the Crystallography Open Database"}, "values": {"mean_linear_thermal_expansion_at_300_K_by_r²SCAN_in_10⁻⁶/K": 5.4, "mean_linear_thermal_expansion_from_300_to_1000_K_by_r²SCAN_in_10⁻⁶/K": 5.7, "mean_Grüneisen_parameter_at_300_K_by_r²SCAN": 1.8, "thermal_pressure_coefficient_at_300_K_by_r²SCAN_in_MPa/K": 4.93, "Reuss_bulk_modulus_at_300_K_by_r²SCAN_in_GPa": "303.4 (and 310.7 at 0 K without vibrations)", "heat_capacity_at_constant_pressure_at_300_K_by_r²SCAN_in_J/(K·mol_of_atoms)": 22.8, "volume_at_300_K_with_vibrations_by_r²SCAN_in_Å³_per_atom": "13.72 (and 13.64 without them)", "mean_linear_thermal_expansion_at_300_K_in_the_full_quasi-harmonic_approximation_by_r²SCAN_in_10⁻⁶/K": 5.5, "share_of_the_positive_part_of_the_expansion_at_300_K_that_modes_with_a_negative_Grüneisen_parameter_cancel_by_r²SCAN_in_%": 0}, "notes_on_the_results": {"notes": ["Thermal expansion, quasi-harmonic to first order, in the DFT code with r²SCAN. The phonons are frozen waves at 2 special wavevectors, in supercells of up to 24 atoms, with the crystal pulled and pushed by up to 0.8%. The wavevectors were chosen by the learned potentials PET-OMAD and PET-MAD, which give 5.6 and 4.3 × 10⁻⁶/K for the mean coefficient, on structures that the potentials relaxed and DFT didn't. In our tests such a set typically missed a denser one's mean coefficient by 1%, and one time in ten by 4%.", "At 300 K the mean linear coefficient is 5.4 × 10⁻⁶/K. The mean coefficient is 3.2 at 100 K, 4.8 at 200 K, 5.6 at 400 K, 5.7 at 500 K, 5.8 at 700 K, 5.9 at 1000 K and 5.9 at 1300 K, and averages 5.7 from 300 to 1000 K. The modes and the stiffness are kept as at 0 K, so a real crystal's coefficient usually rises further when hot.", "At 300 K the coefficient is the mean Grüneisen parameter, 1.80, times the heat capacity, 2.74 J/(K cm³), over three times the bulk modulus, 307.4 GPa by Reuss's bound, all at the volume that zero-point motion gives at 0 K. The first two multiply to the thermal pressure coefficient, by which the pressure rises at fixed volume: 4.93 MPa/K. The full quasi-harmonic approximation, which lets the crystal soften as it swells and here, as a simplification, takes each frequency as a straight line in the strain, gives 5.5 × 10⁻⁶/K, which is no surer.", "The lowest third of the modes, at 128 cm⁻¹ on average and with 93% of their kinetic energy on Re, have a Grüneisen parameter of 1.73, and add 1.8 × 10⁻⁶/K to the mean coefficient. For the middle third (178 cm⁻¹, 95% on Re) those are 1.98 and 2.0, and for the highest (368 cm⁻¹, 88% on P) 1.72 and 1.4. In our test, a finer set of wavevectors typically moved such a parameter by under 0.1, but by up to 0.4, and a frequency by up to 6%. No mode at these wavevectors has a negative Grüneisen parameter.", "Zero-point motion changes the static crystal's volume by +0.26%, and warming to 300 K by a further +0.32%, which makes 13.72 Å³ per atom. That takes the bulk modulus from the static crystal's 310.7 GPa to 303.4. The heat capacity at 300 K is 22.6 J/(K·mol of atoms) at constant volume, and 22.8 at constant pressure. Of each, 0.3 is the electrons'.", "The calculated modes' frequencies follow, in cm⁻¹ at the volume of 0 K, with each one's Grüneisen parameter under an even pressure in brackets. At q = (1/2, 0, 0), which stands for 50.0% of the zone: 2 × 93 (1.01), 2 × 95 (1.50), 2 × 126 (1.83), 2 × 131 (1.44), 2 × 132 (1.74), 2 × 136 (1.99), 2 × 144 (2.02), 2 × 150 (1.96), 2 × 162 (1.50), 2 × 180 (2.06), 2 × 196 (1.90), 2 × 202 (2.15), 2 × 255 (2.59), 2 × 282 (2.33), 2 × 334 (0.95), 2 × 343 (0.97), 2 × 468 (1.12), 2 × 483 (1.07). At q = (1/2, 1/2, 0), which stands for 50.0% of the zone: 4 × 119 (1.83), 4 × 144 (1.73), 4 × 148 (2.13), 4 × 170 (2.00), 4 × 185 (2.31), 4 × 192 (1.74), 4 × 231 (3.19), 4 × 432 (0.97), 4 × 463 (1.07). Here q is in the reciprocal axes of the conventional cell.", "In DFT the crystal is stable at the wavevectors that were calculated, near the volume that zero-point motion gives it, and hasn't been tested elsewhere. The electrons are smeared by 0.25 eV, which can hide an instability that comes from states near the Fermi level. The crystal is stable throughout the zone in the learned potentials PET-OMAD, PET-MAD and PET-OMat, on structures that the potentials relaxed and DFT didn't. Left out are defects, melting and other changes of phase, and any anharmonicity beyond the modes' shift with strain."], "on_the_method": {"caveats": ["The wavevectors were chosen by the learned potentials PET-OMAD and PET-MAD, which give 5.6 and 4.3 × 10⁻⁶/K for the mean coefficient, on structures that the potentials relaxed and DFT didn't. In our tests such a set typically missed a denser one's mean coefficient by 1%, and one time in ten by 4%.", "For the middle third (178 cm⁻¹, 95% on Re) those are 1.98 and 2.0, and for the highest (368 cm⁻¹, 88% on P) 1.72 and 1.4. In our test, a finer set of wavevectors typically moved such a parameter by under 0.1, but by up to 0.4, and a frequency by up to 6%."]}}, "run_times": {"this_calculation": ["The learned potential PET-OMAD, relaxation, and quasi-harmonic phonons in supercells (12-atom unit cell): 61 s on 4 vCPUs (Intel Xeon).", "The learned potential PET-MAD, relaxation, and quasi-harmonic phonons in supercells (12-atom unit cell): 91 s on 4 vCPUs (Intel Xeon).", "The learned potential PET-OMat, relaxation, and quasi-harmonic phonons in supercells (12-atom unit cell): 56 s on 4 vCPUs (Intel Xeon).", "r²SCAN single point, 22 runs (12 atoms, 360 k-points): 22 to 44 s each on 4 vCPUs (AMD EPYC), summing to 13 min.", "r²SCAN single point, 22 runs (24 atoms, 96 k-points): 18 to 56 s each on 16 vCPUs, summing to 12 min.", "Together these used 4.4 vCPU-hours."]}}